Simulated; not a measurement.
{"formula": "TiTa3O6", "space_group": "R-3", "property": "surface energy and band edges", "of": {"face": "(1 0 -1 1)", "termination": "O, with O at 0.45 Å and Ta at 0.83 Å beneath it as cut"}, "method": {"name": "r²SCAN+U (U = 1.4 eV on Ti) on a slab, with HSE06 for the band edges that are marked so", "program": "dft", "known_error": "In our tests on ten faces, ionisation energies were on average 0.4 eV off in HSE06 and 0.8 in r²SCAN, and up to 1.1 and 1.7 too low (MgO), and seven faces' affinities 0.3 and 0.4 eV off on average, and up to 0.9 and 1.2; the surface energy is untested. No slab in those tests had a U."}, "notes": ["The cut breaks 4.7 Ta–O (2.21 Å) and 4.7 Ti–O (1.87 Å) bonds per nm², for the two new faces together.", "With a U, the d or f electrons at a face may have several states, and no other was sought.", "The slab is bare and stoichiometric. A learned potential (PET-OMat) chose its cut and starting positions, from which r²SCAN+U relaxed it, with its middle held. A reconstruction may have been missed.", "The values leave out spin–orbit coupling.", "The remaining notes are on the crystal's structure and ground state.", "In our tests on oxides, the gap in r²SCAN with a U missed measured ones by 0.5 eV on average, and was about as often too wide as too narrow."], "values": {"surface_energy_J_per_m2": 0.99, "ionisation_energy_eV": 4.46, "electron_affinity_eV": 3.72, "ionisation_energy_hse06_eV": 4.74, "electron_affinity_hse06_eV": 3.47, "gap_at_face_eV": 0.74, "tensile_surface_stress_averaged_over_directions_N_per_m": -0.1, "outer_atoms_move_out_from_slab_middle_A": {"O": -0.05}}, "structure": {"cell": {"a": 7.911, "c": 14.429}, "sites": [["Ti", "6c", 0, 0, 0.2255], ["Ta", "18f", 0.0223, 0.2162, 0.4226], ["O", "18f", 0.0271, 0.2079, 0.6737], ["O", "18f", 0.0752, 0.2376, 0.1657]], "relaxed_in": "r²SCAN+U (U = 1.4 eV on Ti)", "starting_structure": "a guess, made by putting other elements into another crystal's structure, and relaxing or resizing it with learned potentials", "slab": {"atoms": 60, "thickness_A": 18.6, "surface_cell": {"a": 6.63, "b": 6.63, "gamma": 106.8}}}, "ground_state": {"method": "r²SCAN+U", "program": "dft", "energy_above_hull_meV_per_atom": 10, "magnetic_order": "none"}, "run_times": {"this_property": ["The learned potential PET-OMat, first guess at the structure, which DFT may not use (20 atoms): 8 s on 4 vCPUs (AMD EPYC).", "The learned potential PET-OMat, screening and relaxations of candidate slabs, 4 runs: from 2.2 min (at most 128 atoms, 1 face) to 7.7 min (at most 128 atoms, 14 faces) on 16 vCPUs (AMD EPYC), summing to 16 min.", "r²SCAN+U relaxation in a fixed cell, 9 runs (cell with vacuum): from 44 s (60 atoms, 16 k-points, 4 steps) to 7.9 min (160 atoms, 12 k-points, 7 steps) on 16 vCPUs (AMD EPYC), summing to 29 min.", "r²SCAN+U single point, 14 runs: from 13 s (40 atoms, 9 k-points, cell with vacuum) to 5.8 min (160 atoms, 27 k-points, cell with vacuum) on 16 vCPUs (AMD EPYC), summing to 19 min.", "r²SCAN+U single point, 2 runs (20 atoms): 40 s (135 k-points) and 44 s (150 k-points) on 4 vCPUs (AMD EPYC).", "r²SCAN+U single point with band energies, 3 runs (cell with vacuum): from 63 s (60 atoms, 25 k-points, bands at 20 k-points) to 4.2 min (160 atoms, 10 k-points, bands at 11 k-points) on 16 vCPUs (AMD EPYC), summing to 7.0 min.", "r²SCAN+U single point with band energies, 2 runs (20 atoms, bands at 1 k-point): 10 s (4×4×4 k-mesh) and 12 s (80 k-points) on 4 vCPUs (AMD EPYC).", "HSE06 single point (20 atoms, 4×4×4 k-mesh): 24 s on 16 vCPUs (AMD EPYC).", "HSE06 single point, 4 runs (cell with vacuum): from 65 s (40 atoms, 9 k-points) to 18 min (100 atoms, 8 k-points) on 16 vCPUs (AMD EPYC), summing to 27 min.", "Together these used 26 vCPU-hours.", "These runs were for 4 cuts of its faces together."]}}